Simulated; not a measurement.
{"material": "amorphous SiO₂/largely crystalline HfO₂ with an oxide layer of V", "family": "dipole layers between amorphous silica and largely crystalline hafnia", "design": {"dopant": "V", "codopant": null, "share": 50}, "added_cations_1e14_per_cm2": {"V": 7.26}, "method": "Learned potentials made this structure. NEP89 quenched the two films, and PET-MAD relaxed them, and then, with every mass set to 25 u, melted the middle of the stack at 5000 K, held it at 3200 K for 4.5 ps, cooled it to 1400 K in 9 ps and then to 100 K, and relaxed it. r²SCAN at 500 eV (PAW, Γ point, dipole correction) then relaxed it for up to 12 steps, towards 0.12 eV/Å. Atoms tagged 0 stayed where the potentials put them, and those tagged 2 moved as one body. The undoped stacks' and crystalline oxides' values were calculated beforehand in the DFT code, with the same PAW files. A threshold shift is the vacuum step of a blank, which is the same stack with a layer of HfO₂, less this stack's.", "check_against_measurements": "This method missed its check: for six elements, differences between mean shifts were 0.32 V off, where 0.25 was allowed and predicting no change gives 0.44. That supports a large change's direction, and not its size. The other quantities are unchecked. No measured shift was compared for V.", "limits": "There is no silicon channel, gate metal or fixed charge, and the layer was put at the interface by hand. The potentials have no explicit long-range electrostatics. PET-MAD's energies favour large dipoles more than r²SCAN's do, so it probably exaggerates differences between layers. The slab's free faces can set its gap. The melt's height is fixed by an assumed volume for each oxide, which the added thickness mostly repeats.", "note": "This is one small glass. Its step scatters from glass to glass by 0.6 to 1.2 V, depending on the layer, so only the mean of many is a prediction. A state's shares are as the DFT code divides it among the atoms, and another division would give other shares.", "zero_of_the_shifts": "The blank only adds HfO₂ to HfO₂, which should shift nothing, yet its vacuum step lies 0.26 ± 0.05 V from that of the stack with no layer, for an unknown cause. So the zero of these shifts is unsure by about that much, and those from the blank were mostly more negative than the measured ones.", "threshold_shift_of_all_cells_V": {"mean": -0.254, "standard_error": 0.067, "cells": 125, "mean_from_the_stack_with_no_layer": 0.003}, "r2SCAN": {"vacuum_step_hafnia_less_silica_eV": -1.323, "slab_gap_eV": 2.51, "highest_filled_state_shares": {"O": 0.95, "Si": 0.0, "Hf": 0.05, "V": 0.0}, "lowest_empty_state_shares": {"O": 0.23, "Si": 0.0, "Hf": 0.02, "V": 0.75}, "threshold_shift_V": -0.354, "largest_force_left_eV_per_angstrom": 0.341, "dopants": {"V": {"effective_coordination_number": 3.88, "oxygen_bond_angstrom": 1.718, "share_of_its_oxygens_on_Si": 0.14, "share_of_its_oxygens_on_Hf": 0.66}}, "Si_O_Si_bridges": 45, "oxygens_on_one_Si": 6, "O_O_bonds": 0}, "structure_from_the_learned_potentials": {"cell_angstrom": [10.5, 10.5, 30.0], "elements": "O O O O Si O O Si Si Si O O Si O O O O Si Si O O O O O Si Si O Si O O O O O Si Si Si O Si Si Si Si O O O O O O Si O O O O O O O O O O Si Si Si O O Si O O Si O O O Si O O O Hf O O Hf O O O Hf O O Hf O Hf Hf O O O O Hf Hf Hf O O O Hf Hf O O O O O O O Hf Hf Hf Hf O O Hf Hf O O O O Hf O O Hf Hf O Hf O Hf O O O Hf O O O O O O Hf O O O O O O O V V O O O V O O O O V O O O O O O O V O O O O V V V", "tags": "0100101111100111011011101001101010000000011100100110101000010000011011102121121212222122211211122112222222111111122211111211211212121212222212111111111111111111111111111111", "positions_angstrom": [[6.782, 2.084, 7.46], [9.324, 8.043, 10.777], [2.41, 1.189, 8.258], [6.141, 0.869, 5.221], [2.881, 8.154, 12.21], [6.708, 7.78, 6.489], [4.011, 8.526, 11.04], [10.322, 2.024, 10.855], [9.963, 5.051, 9.725], [5.649, 8.452, 11.227], [2.683, 3.145, 12.185], [4.824, 8.987, 5.342], [7.979, 6.825, 6.907], [5.13, 2.073, 11.99], [4.659, 6.011, 10.043], [1.346, 8.285, 11.673], [10.348, 5.186, 8.143], [2.352, 0.499, 9.709], [8.207, 7.345, 9.799], [9.706, 1.882, 7.863], [1.258, 1.335, 10.564], [4.853, 6.613, 14.927], [8.46, 5.715, 10.007], [5.014, 4.557, 7.658], [5.219, 0.771, 11.049], [10.426, 5.354, 6.527], [1.465, 5.712, 6.075], [0.082, 7.306, 11.529], [2.063, 9.446, 9.318], [2.702, 5.34, 8.353], [0.44, 5.974, 10.665], [10.083, 3.88, 5.971], [0.58, 3.315, 14.273], [9.359, 0.531, 8.697], [7.016, 2.098, 5.848], [4.957, 0.007, 5.949], [5.346, 5.989, 5.399], [6.513, 0.741, 8.318], [1.21, 9.049, 7.981], [5.143, 7.518, 6.009], [9.977, 2.309, 6.317], [6.757, 8.056, 10.078], [9.949, 1.978, 12.419], [10.134, 3.516, 10.229], [9.336, 6.486, 6.032], [7.905, 10.429, 8.336], [3.704, 0.559, 10.551], [2.366, 6.455, 7.226], [0.948, 1.643, 5.982], [5.938, 9.974, 11.73], [6.107, 1.181, 9.784], [7.331, 5.355, 7.096], [5.744, 7.137, 12.18], [8.602, 1.874, 5.508], [3.999, 3.565, 9.943], [1.222, 7.476, 7.771], [6.362, 3.542, 5.448], [3.753, 7.246, 6.872], [2.174, 0.802, 6.662], [4.602, 6.071, 11.703], [5.979, 4.816, 6.377], [10.334, 9.829, 8.256], [5.356, 10.391, 7.546], [4.13, 4.898, 8.974], [1.809, 9.721, 6.634], [3.172, 6.537, 12.319], [4.179, 3.317, 11.557], [3.577, 0.885, 5.841], [9.273, 0.973, 10.224], [4.919, 4.59, 12.227], [9.597, 2.987, 13.622], [8.545, 7.534, 8.227], [7.645, 5.586, 22.953], [8.82, 9.846, 17.681], [2.393, 6.706, 23.249], [5.758, 9.998, 17.966], [7.409, 6.424, 13.92], [9.395, 1.454, 23.251], [0.936, 0.529, 16.349], [7.643, 8.113, 22.76], [9.505, 1.63, 21.095], [4.143, 4.122, 24.349], [4.135, 2.865, 22.766], [5.894, 8.078, 24.712], [2.393, 1.457, 23.251], [6.106, 2.862, 16.365], [5.895, 6.704, 23.244], [4.143, 9.371, 24.347], [2.396, 5.272, 24.779], [0.386, 9.656, 20.308], [0.178, 7.636, 18.527], [0.64, 8.112, 22.763], [4.2, 7.312, 20.374], [9.509, 0.298, 19.498], [0.616, 2.97, 20.619], [5.897, 5.27, 24.773], [0.642, 2.863, 22.768], [1.532, 4.341, 19.384], [6.281, 0.207, 19.765], [5.895, 1.455, 23.249], [9.394, 2.827, 24.721], [2.391, 8.079, 24.719], [5.894, 0.019, 24.776], [2.395, 0.021, 24.777], [4.143, 0.34, 22.957], [7.643, 2.862, 22.765], [3.994, 5.079, 19.862], [7.876, 3.188, 20.371], [4.176, 2.57, 16.667], [7.465, 7.832, 20.68], [7.922, 3.605, 16.391], [1.17, 5.652, 16.879], [5.666, 1.566, 21.086], [0.644, 9.368, 24.348], [7.644, 9.367, 24.346], [9.395, 0.017, 24.778], [2.362, 7.01, 21.175], [2.031, 2.923, 17.113], [7.57, 4.071, 18.435], [2.55, 9.951, 15.306], [9.348, 7.047, 21.096], [7.644, 0.338, 22.959], [4.258, 3.113, 20.637], [5.642, 4.849, 18.505], [9.393, 8.076, 24.715], [0.613, 7.786, 20.555], [6.663, 5.443, 16.525], [7.646, 4.121, 24.346], [5.955, 6.591, 21.154], [9.393, 5.27, 24.775], [4.65, 2.676, 18.705], [0.644, 4.119, 24.352], [9.192, 5.118, 15.334], [5.893, 2.83, 24.717], [9.666, 2.714, 16.974], [0.644, 0.336, 22.958], [0.646, 5.585, 22.959], [2.393, 2.829, 24.722], [9.396, 6.704, 23.246], [4.135, 8.115, 22.763], [8.005, 9.747, 20.365], [4.143, 5.588, 22.958], [2.474, 2.169, 21.055], [5.671, 8.941, 20.549], [3.012, 8.984, 13.58], [3.566, 8.964, 19.12], [2.184, 2.686, 13.814], [0.49, 7.236, 16.928], [3.86, 8.675, 16.402], [8.434, 2.633, 14.635], [2.577, 6.751, 18.671], [0.67, 1.958, 17.202], [1.344, 8.367, 16.067], [9.326, 7.485, 16.265], [3.925, 4.719, 17.291], [3.748, 0.752, 16.152], [6.356, 6.675, 15.361], [10.131, 6.917, 13.081], [7.844, 7.498, 18.646], [9.087, 4.392, 12.829], [6.758, 8.249, 16.186], [7.768, 1.503, 19.197], [2.138, 1.03, 13.933], [9.53, 4.183, 20.56], [8.179, 8.357, 17.243], [3.375, 3.24, 14.822], [6.119, 4.104, 20.474], [0.507, 1.645, 18.97], [5.23, 7.027, 18.479], [2.441, 5.193, 18.197], [9.003, 5.779, 13.829], [4.637, 8.669, 17.86]]}, "structure_after_r2SCAN": {"cell_angstrom": [10.5, 10.5, 30.0], "elements": "O O O O Si O O Si Si Si O O Si O O O O Si Si O O O O O Si Si O Si O O O O O Si Si Si O Si Si Si Si O O O O O O Si O O O O O O O O O O Si Si Si O O Si O O Si O O O Si O O O Hf O O Hf O O O Hf O O Hf O Hf Hf O O O O Hf Hf Hf O O O Hf Hf O O O O O O O Hf Hf Hf Hf O O Hf Hf O O O O Hf O O Hf Hf O Hf O Hf O O O Hf O O O O O O Hf O O O O O O O V V O O O V O O O O V O O O O O O O V O O O O V V V", "tags": "0100101111100111011011101001101010000000011100100110101000010000011011102121121212222122211211122112222222111111122211111211211212121212222212111111111111111111111111111111", "positions_angstrom": [[6.782, 2.084, 7.46], [9.428, 8.03, 10.749], [2.41, 1.189, 8.258], [6.141, 0.869, 5.221], [2.984, 8.087, 12.182], [6.708, 7.78, 6.489], [4.101, 8.482, 11.013], [10.412, 1.998, 10.866], [10.015, 5.025, 9.732], [5.73, 8.443, 11.239], [2.829, 3.176, 12.237], [4.824, 8.987, 5.342], [7.979, 6.825, 6.907], [5.192, 2.046, 11.99], [4.721, 6.005, 10.016], [1.463, 8.25, 11.628], [10.348, 5.186, 8.143], [2.404, 0.475, 9.698], [8.28, 7.333, 9.808], [9.706, 1.882, 7.863], [1.341, 1.322, 10.56], [5.147, 6.519, 14.914], [8.523, 5.705, 10.035], [5.014, 4.557, 7.658], [5.264, 0.745, 11.054], [10.426, 5.354, 6.527], [1.465, 5.712, 6.075], [0.185, 7.293, 11.496], [2.093, 9.43, 9.3], [2.702, 5.34, 8.353], [0.519, 5.95, 10.641], [10.083, 3.88, 5.971], [0.913, 3.141, 14.405], [9.359, 0.531, 8.697], [7.016, 2.098, 5.848], [4.957, 0.007, 5.949], [5.346, 5.989, 5.399], [6.513, 0.741, 8.318], [1.21, 9.049, 7.981], [5.143, 7.518, 6.009], [9.977, 2.309, 6.317], [6.844, 8.057, 10.104], [10.175, 1.902, 12.456], [10.199, 3.491, 10.24], [9.336, 6.486, 6.032], [7.905, 10.429, 8.336], [3.764, 0.516, 10.531], [2.366, 6.455, 7.226], [0.948, 1.643, 5.982], [5.986, 9.965, 11.751], [6.138, 1.178, 9.788], [7.331, 5.355, 7.096], [5.833, 7.13, 12.19], [8.602, 1.874, 5.508], [4.033, 3.563, 9.94], [1.222, 7.476, 7.771], [6.362, 3.542, 5.448], [3.753, 7.246, 6.872], [2.174, 0.802, 6.662], [4.72, 6.049, 11.68], [5.979, 4.816, 6.377], [10.334, 9.829, 8.256], [5.356, 10.391, 7.546], [4.13, 4.898, 8.974], [1.809, 9.721, 6.634], [3.28, 6.474, 12.299], [4.294, 3.321, 11.542], [3.577, 0.885, 5.841], [9.332, 0.973, 10.233], [5.095, 4.573, 12.175], [9.941, 2.888, 13.704], [8.545, 7.534, 8.227], [7.97, 5.623, 22.838], [9.22, 9.74, 17.535], [2.719, 6.742, 23.134], [6.162, 9.872, 17.725], [7.577, 6.095, 13.742], [9.721, 1.491, 23.136], [1.255, 0.66, 16.29], [7.968, 8.149, 22.646], [9.79, 1.621, 20.953], [4.469, 4.158, 24.234], [4.46, 2.902, 22.651], [6.219, 8.115, 24.597], [2.718, 1.493, 23.136], [6.556, 2.571, 16.402], [6.221, 6.741, 23.129], [4.468, 9.408, 24.232], [2.722, 5.308, 24.664], [0.619, 9.631, 20.052], [0.579, 7.136, 18.654], [0.966, 8.149, 22.648], [4.543, 7.71, 20.376], [9.779, 0.322, 19.272], [0.906, 2.978, 20.528], [6.222, 5.307, 24.658], [0.967, 2.899, 22.653], [1.803, 4.372, 19.31], [6.468, 0.416, 19.45], [6.22, 1.491, 23.134], [9.72, 2.864, 24.606], [2.716, 8.115, 24.604], [6.219, 0.055, 24.661], [2.72, 0.057, 24.662], [4.468, 0.376, 22.842], [7.968, 2.899, 22.65], [4.224, 4.852, 19.665], [8.166, 3.174, 20.338], [4.652, 2.356, 16.723], [7.796, 8.014, 20.564], [8.233, 3.561, 16.475], [1.638, 5.419, 16.652], [6.172, 1.634, 21.045], [0.969, 9.404, 24.233], [7.97, 9.403, 24.231], [9.72, 0.054, 24.662], [2.717, 7.11, 21.013], [2.548, 2.978, 17.23], [7.905, 4.182, 18.461], [2.81, 9.86, 15.288], [9.601, 7.132, 21.028], [7.97, 0.374, 22.844], [4.59, 2.963, 20.505], [6.078, 5.149, 18.606], [9.718, 8.112, 24.6], [0.888, 7.811, 20.496], [6.949, 5.324, 16.477], [7.971, 4.157, 24.231], [6.249, 6.72, 20.95], [9.718, 5.306, 24.66], [4.956, 1.87, 18.779], [0.97, 4.156, 24.237], [9.44, 5.143, 15.338], [6.218, 2.866, 24.602], [10.131, 2.928, 16.996], [0.97, 0.372, 22.843], [0.971, 5.621, 22.844], [2.718, 2.866, 24.608], [9.721, 6.74, 23.131], [4.461, 8.151, 22.648], [8.245, 9.878, 20.142], [4.468, 5.625, 22.843], [2.769, 2.148, 20.982], [5.926, 9.202, 20.491], [3.146, 8.885, 13.557], [3.804, 9.043, 18.915], [2.52, 2.589, 13.867], [1.148, 6.988, 17.063], [4.271, 8.578, 16.161], [8.784, 2.568, 14.734], [2.967, 6.609, 18.205], [1.092, 2.084, 17.16], [1.768, 8.347, 16.272], [9.9, 7.334, 16.433], [4.578, 4.452, 17.362], [4.055, 0.612, 16.128], [6.677, 6.511, 15.241], [10.259, 6.936, 13.058], [8.148, 7.454, 18.578], [9.515, 4.291, 12.881], [7.284, 8.053, 15.958], [8.074, 1.604, 18.959], [2.472, 0.933, 13.88], [9.82, 4.171, 20.551], [8.628, 8.208, 17.126], [3.757, 3.062, 14.862], [6.374, 4.097, 20.392], [0.851, 1.654, 18.876], [5.507, 7.164, 18.466], [2.916, 4.94, 18.123], [9.254, 5.697, 13.804], [4.923, 8.691, 17.67]]}, "run_times": ["melt and quench of 2 cells with the learned potential PET-MAD, 64 runs (172 atoms): 2,081 to 5,936 s each on 4 vCPUs (AMD EPYC, Intel Xeon).", "r²SCAN relaxation, 128 runs (172 atoms): 104 to 733 s each on 16 vCPUs (AMD EPYC, Intel Xeon).", "HSE06 single point, 4 runs (172 atoms): 557 to 805 s each on 16 vCPUs (AMD EPYC)."]}